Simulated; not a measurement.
{"formula": "Cu5AuZn2", "space_group": "Pbam", "property": "orbital make-up of the electronic states", "method": {"name": "r²SCAN, with Löwdin's projections of the states", "program": "our DFT code", "known_error": "In our tests on 61 crystals, our DFT code and VASP agreed within 0.05 eV on a centre and 1 point on a share nine times in ten, but another choice of orbitals often changes a share by 10 to 60% of itself, and typically moves a centre by 0.1 eV, or by 0.3 for an early metal's d and 0.7 for a metal's p."}, "notes": ["Our DFT code projects the states on free atoms' orbitals, made orthogonal by Löwdin's method, and our own script averages over energy, so counts and shares are approximate.", "A shell's centre is the mean energy of the middle 80% of its filled states, over all its element's atoms, and its marks are the means around their 10% and 90% points. Its count includes its share of the bonds, so a formally empty shell has one too.", "In our tests against measurement (in arXiv:1505.05245 and arXiv:2007.11150), r²SCAN put the d states of Zn and Cd 1.6 to 3.2 eV too high.", "Energies are from the Fermi level, and states are counted down to −12 eV, or −17 for Zn 3d. A shell may have gaps between its marks, so its centre is a mean and needn't be a level. Weight in a distant band can pull a mark far out, and the centre too.", "Densities of states are of both spins, and are converged to about 5%, except beside narrow peaks and in dips. Those at the Fermi level are averaged over about 0.1 eV, so beside a steep edge they take in its tail.", "These states are calculated without spin–orbit coupling, which would split Au 5d."], "caution": "Some of these results are doubtful; see the notes after them.", "structure": {"cell": {"a": 5.244, "b": 10.5, "c": 3.704}, "sites": [["Cu", "2a", 0, 0, 0], ["Cu", "4g", 0.0021, 0.2451, 0], ["Cu", "4h", 0.2433, 0.1306, 0.5], ["Au", "2c", 0, 0.5, 0], ["Zn", "4h", 0.2417, 0.8707, 0.5]], "relaxed_in": "r²SCAN", "starting_structure": "a calculated one from the Alexandria database"}, "values": {"filled_shells": {"Cu 3d": {"electrons_per_atom": 9.8, "centre_eV": -3.12, "lower_mark_eV": -4.5, "upper_mark_eV": -2.1}, "Au 5d": {"electrons_per_atom": 9.7, "centre_eV": -5.41, "lower_mark_eV": -7.1, "upper_mark_eV": -2.9}, "Zn 3d": {"electrons_per_atom": 10.0, "centre_eV": -7.75, "lower_mark_eV": -8.0, "upper_mark_eV": -6.9}}, "states_at_the_fermi_level_per_eV_per_atom": 0.27, "mean_states_per_eV_per_atom_in_ranges_from_the_fermi_level": {"−1.5 to 0 eV": 0.27, "−0.3 to 0 eV": 0.29, "0 to 0.3 eV": 0.26, "0 to 1.5 eV": 0.25}, "shares_at_the_fermi_level_percent": {"Cu 3d": 21, "Au 5d": 3, "Zn 3d": 1, "the rest": 75}, "states_at_the_fermi_level_per_eV_per_atom_of_its_element": {"Cu 3d": 0.089, "Au 5d": 0.073, "Zn 3d": 0.006}}, "ground_state": {"method": "r²SCAN", "program": "our DFT code", "energy_above_hull_meV_per_atom": 5, "magnetic_order": "none"}, "notes_on_the_results": {"notes": ["Within 1.5 eV of the Fermi level the density of states, per eV and atom and averaged over about 0.1 eV, is highest (0.33) at −0.65 eV. Within 1.5 eV of the Fermi level it is lowest (0.20) at −1.05 eV.", "The rest of the states lies in shells that aren't named, such as most elements' outer s, or in no orbital, as between the atoms. At the Fermi level it is so large that the named shells are a poor description. Most metals' empty p shells aren't projected on, so their neighbours' counts and shares take in part of that weight."]}, "run_times": {"this_property": ["Our DFT code, r²SCAN single point with density of states (16 atoms, 280 k-points, 1,638-point k-mesh for the density of states): 40 s on 16 vCPUs (AMD EPYC)."]}}